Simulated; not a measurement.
{"title": "The residual resistivity of TaC (rock salt) with Cl on sites of C, 5.8 for each 100 of all its sites, which is 12% of its C sites", "composition, at.%": {"Ta": 50.0, "C": 44.2, "Cl": 5.8}, "the perfect crystal": "TaC (rock salt), Fm-3m (225)", "series": ["The residual resistivity of TaC (rock salt) with Cl on sites of C", "The residual resistivity of TaC (rock salt) with defects, about 6 for each 100 of all the crystal's sites", "The residual resistivity of carbides with Cl on sites of C, about 6 for each 100 of all the crystal's sites"], "method": "The Kubo–Greenwood formula, summed by our own script on the levels and velocities of plane-wave PAW DFT in VASP 6.6.1, in r²SCAN, PBEsol and LDA, all on structures that PBEsol relaxed at 520 eV on 2×2×2 k-points. Each method has one self-consistent run on each cell, on 8 other inequivalent k-points, at 400 eV, with a Gaussian smearing of 0.1 eV and the PBE PAW datasets C, Cl and Ta. The runs have no spin, and no moments were tried. A periodic cell conducts perfectly by itself, so each one's conductivity, as a mean over directions, was summed with an added scattering rate η of 0.1 to 0.5 eV (a Lorentzian's half width), and fitted to 1/(ρ + aη) + cη. The result is the cells' mean ρ, and the extrapolation is our own. The atoms are at rest, so it leaves out phonons, as well as grain boundaries, surfaces, spin–orbit coupling and localisation beyond the cell.", "structures found by": "Three supercells of different shapes each had 104 Ta and 104 C sites. In each, 12 random C atoms were replaced by Cl. Each cell was shaken and relaxed on the learned potential PET-MAD, and PBEsol then relaxed its atoms and its cell. The disorder is frozen in, and wasn't annealed. We didn't calculate whether the crystal would hold so much, or would hold it in this form, so a real film may instead have other defects, clusters or a second phase.", "our tests": "We compared about 680 of our results with about 3 defects for each 100 sites, in PBEsol, with the dilute limit by another method and program, which they needn't match exactly. In hosts with ample carriers, about 530 defects with no spin gave a median of 0.99 times that limit, with four fifths between 0.78 and 1.22 times, and all between 0.3 and 2.5. Another 70 weak scatterers, whose limit is under 5 µΩ·cm, gave 0.8 to 2.3 times, and 34 that were run with spin 0.2 to 1.9. In semimetals and other hosts with few carriers, 46 gave 0.1 to 3.3 times. That leaves out the cases that we call unresolved and ten whose guests lay in another place, and no larger amount was compared. The functionals share these errors, so their spread is no bound on them.", "lab check": "This method narrowly passed its lab check on crystals. r²SCAN (or PBEsol, for three with moments) was off by a factor of 1.32 on average, where our limit for passing is 1.35, against the measured residual resistivities of 21 crystals with 2 to 26% of vacancies or solutes. It gave 0.6 to 1.3 times the measured value, but 3.5 times for one nitride whose perfect crystal is unstable. It put in the right order all ten pairs that differ only in amount, and whose measured values differ by over 20%. None had interstitials or exchanged atoms, and none was of NiAl, TiN, Ru, Mo, Rh or Ir.", "results": {"r²SCAN": {"the residual resistivity, in µΩ·cm": 76.6, "the same from each cell alone, µΩ·cm": [83.8, 79.7, 66.5], "the same from η of 0.2 to 0.6 eV, µΩ·cm": 79.2, "the same for the perfect crystal, which should give zero, µΩ·cm": 0.1, "states at the Fermi level, per eV and atom": 0.32, "the perfect crystal's states there": 0.31}, "PBEsol": {"the residual resistivity, in µΩ·cm": 75.3, "the same from each cell alone, µΩ·cm": [82.0, 78.6, 65.5], "the same from η of 0.2 to 0.6 eV, µΩ·cm": 77.6, "the same for the perfect crystal, which should give zero, µΩ·cm": 0.1, "states at the Fermi level, per eV and atom": 0.34, "the perfect crystal's states there": 0.32}, "LDA": {"the residual resistivity, in µΩ·cm": 75.6, "the same from each cell alone, µΩ·cm": [82.2, 79.1, 65.6], "the same from η of 0.2 to 0.6 eV, µΩ·cm": 77.9, "the same for the perfect crystal, which should give zero, µΩ·cm": 0.1, "states at the Fermi level, per eV and atom": 0.34, "the perfect crystal's states there": 0.32}}, "the methods' range, as % of their mean": 2, "the resistivity over the number of defects for each 100 of all the sites, µΩ·cm": {"r²SCAN": 13, "PBEsol": 13, "LDA": 13}, "each element's rough share of the states at the Fermi level within the atoms' spheres, in r²SCAN, %": {"Ta": 88, "C": 11, "Cl": 1}, "the relaxed cells, in PBEsol": {"density, g/cm³": 14.0, "the perfect crystal's density, g/cm³": 14.6, "swelling over the perfect crystal with as many sites, % by volume (unsure by 0.5 points or more)": 6.1, "the largest principal strain of any cell against the perfect crystal, at equal volumes, % (unsure by up to 2 points)": 1.1, "rms move of the atoms from their sites, Å": 0.2, "shortest and typical distance from an atom of the first element to the nearest of the second, Å": {"Cl–Cl": [2.75, 2.96], "Cl–C": [2.79, 3.05], "Cl–Ta": [2.32, 2.43], "C–C": [2.99, 3.11], "C–Ta": [1.99, 2.12], "Ta–Ta": [2.65, 2.96]}}, "the first cell": {"vectors, Å": [[6.789, -9.046, 6.813], [-11.315, -6.775, 0.013], [4.537, -6.771, -11.349]], "atoms, Å": [["C", -2.27, -18.12, -4.51], ["C", -2.26, -9.01, -9.06], ["C", 9.02, -13.56, -2.09], ["C", 0.01, -18.07, -2.23], ["C", 2.24, -11.28, -6.76], ["C", 4.43, -9.13, -6.78], ["C", -4.51, -13.56, -6.81], ["C", -0.05, -15.77, -4.54], ["C", 2.23, -13.56, -4.49], ["C", 4.52, -11.29, -4.5], ["C", -4.52, -15.81, -4.56], ["C", 2.18, -15.81, -2.26], ["C", 4.5, -13.56, -2.25], ["C", 6.78, -11.21, -2.27], ["C", -2.25, -15.82, -2.16], ["C", -4.54, -9.05, -6.82], ["C", 4.52, -15.81, -0.05], ["C", 6.71, -13.56, 0.01], ["C", -2.23, -18.09, 0.03], ["C", -2.16, -11.16, -6.81], ["C", 0.0, -9.01, -6.83], ["C", 2.29, -6.75, -6.84], ["C", -2.27, -13.59, -4.56], ["C", 0.0, -11.3, -4.59], ["C", 2.27, -9.01, -4.52], ["C", 4.55, -6.77, -4.53], ["C", -4.54, -11.32, -4.58], ["C", 0.0, -13.55, -2.27], ["C", 2.22, -11.36, -2.23], ["C", 4.52, -9.01, -2.27], ["C", -4.44, -13.58, -2.3], ["C", 0.01, -15.8, -0.01], ["C", 2.25, -13.52, 0.0], ["C", 4.64, -11.3, -0.07], ["C", -4.47, -15.81, -0.01], ["C", -4.52, -6.78, -4.65], ["C", 4.53, -13.53, 2.21], ["C", 6.84, -11.29, 2.26], ["C", -2.22, -15.82, 2.24], ["C", -2.29, -9.02, -4.57], ["C", 0.0, -6.77, -4.57], ["C", 2.29, -4.53, -4.52], ["C", -6.77, -9.07, -4.56], ["C", -2.23, -11.41, -2.25], ["C", 0.01, -9.02, -2.45], ["C", -6.82, -11.33, -2.2], ["C", -2.21, -13.55, -0.01], ["C", 2.25, -9.03, -0.01], ["C", 4.67, -6.79, -0.07], ["C", -4.59, -11.39, -0.02], ["C", 0.03, -13.62, 2.26], ["C", 2.29, -11.29, 2.26], ["C", 4.7, -9.04, 2.19], ["C", -4.45, -13.57, 2.14], ["C", -6.85, -6.78, -2.27], ["C", 2.29, -13.56, 4.54], ["C", -4.43, -15.74, 4.52], ["C", -4.53, -9.02, -2.3], ["C", 0.01, -4.45, -2.29], ["C", -8.98, -8.94, -2.28], ["C", -2.29, -9.05, 0.0], ["C", 2.24, -4.57, 0.01], ["C", -6.78, -9.03, -0.05], ["C", -2.19, -11.29, 2.24], ["C", 2.25, -6.82, 2.43], ["C", -6.78, -11.3, 2.23], ["C", -2.18, -13.56, 4.55], ["C", -0.11, -11.29, 4.69], ["C", 2.33, -9.04, 4.47], ["C", 0.07, -18.13, -6.78], ["C", -6.75, -4.54, 0.02], ["C", 6.82, -17.97, -4.54], ["C", 9.07, -15.76, -4.5], ["C", -2.28, -4.51, 0.02], ["C", -0.05, -2.22, -0.04], ["C", -9.12, -6.74, 0.02], ["C", -4.61, -9.02, 2.24], ["C", -2.27, -6.83, 2.48], ["C", -0.01, -4.45, 2.27], ["C", -4.49, -15.82, -9.05], ["C", 2.31, -15.82, -6.77], ["C", 4.41, -13.53, -6.68], ["C", 6.82, -11.31, -6.79], ["C", 2.25, -18.07, -4.51], ["C", 4.5, -15.81, -4.44], ["C", 6.68, -13.58, -4.47], ["C", -2.26, -13.58, -9.08], ["C", 0.01, -11.4, -9.08], ["C", 2.23, -8.99, -8.95], ["C", -6.68, -13.53, -9.02], ["C", -4.48, -11.3, -9.05], ["C", -0.01, -13.59, -6.71], ["Cl", 6.78, -15.83, -2.28], ["Cl", -6.76, -11.3, -6.82], ["Cl", 2.2, -6.77, -2.17], ["Cl", 0.04, -11.24, 0.14], ["Cl", 4.45, -11.45, 4.68], ["Cl", -2.52, -7.0, -1.89], ["Cl", 0.28, -6.66, -0.03], ["Cl", 0.06, -9.05, 2.11], ["Cl", 4.43, -6.79, 4.73], ["Cl", -0.2, -20.31, -4.79], ["Cl", -4.49, -6.78, 0.02], ["Cl", -2.32, -15.68, -6.68], ["Ta", 6.49, -13.54, -6.8], ["Ta", 2.42, -20.28, -4.47], ["Ta", 4.54, -18.04, -4.49], ["Ta", 6.85, -15.83, -4.84], ["Ta", 8.74, -13.57, -4.14], ["Ta", -0.03, -13.53, -8.76], ["Ta", 2.24, -11.31, -9.0], ["Ta", 4.57, -9.08, -9.07], ["Ta", -2.1, -18.01, -6.94], ["Ta", 0.22, -15.91, -6.8], ["Ta", 2.28, -13.56, -6.73], ["Ta", 4.46, -11.27, -6.69], ["Ta", -0.03, -17.85, -4.46], ["Ta", 2.21, -15.82, -4.51], ["Ta", 4.52, -13.58, -4.46], ["Ta", 6.8, -11.25, -4.58], ["Ta", 0.09, -20.3, -2.45], ["Ta", 2.23, -18.13, -2.24], ["Ta", 4.22, -15.81, -2.28], ["Ta", 6.7, -13.23, -2.22], ["Ta", -4.53, -13.54, -8.98], ["Ta", -2.23, -11.33, -9.13], ["Ta", -0.03, -9.31, -9.04], ["Ta", 2.59, -6.7, -8.97], ["Ta", -4.79, -15.87, -6.81], ["Ta", -2.25, -13.24, -6.83], ["Ta", -0.01, -11.27, -6.77], ["Ta", 2.25, -9.03, -6.83], ["Ta", 4.56, -7.05, -6.76], ["Ta", -2.29, -15.87, -4.22], ["Ta", -0.05, -13.63, -4.57], ["Ta", 2.28, -11.31, -4.52], ["Ta", 4.5, -9.0, -4.46], ["Ta", -2.19, -18.09, -2.17], ["Ta", 0.02, -15.81, -2.27], ["Ta", 2.23, -13.48, -2.23], ["Ta", 4.5, -11.26, -2.3], ["Ta", 0.01, -17.81, 0.0], ["Ta", 2.26, -15.81, 0.03], ["Ta", 4.57, -13.61, -0.02], ["Ta", 6.8, -11.25, 0.01], ["Ta", -4.24, -11.27, -6.83], ["Ta", -2.24, -9.01, -6.82], ["Ta", -0.01, -6.78, -6.59], ["Ta", 1.96, -4.51, -6.8], ["Ta", -4.48, -13.57, -4.64], ["Ta", -2.28, -11.29, -4.54], ["Ta", 0.03, -9.03, -4.55], ["Ta", 2.32, -6.76, -4.77], ["Ta", -4.49, -15.88, -2.27], ["Ta", -2.26, -13.52, -2.23], ["Ta", -0.01, -11.34, -2.55], ["Ta", 2.27, -9.32, -2.28], ["Ta", 4.84, -6.82, -2.32], ["Ta", -2.26, -15.82, -0.03], ["Ta", 0.01, -13.78, -0.03], ["Ta", 2.57, -11.27, 0.01], ["Ta", 4.58, -9.02, -0.06], ["Ta", -2.18, -18.1, 2.22], ["Ta", -0.01, -15.79, 2.26], ["Ta", 2.28, -13.48, 2.21], ["Ta", 4.6, -11.27, 2.06], ["Ta", -6.8, -11.34, -4.24], ["Ta", -4.57, -9.1, -4.58], ["Ta", -2.3, -6.75, -4.71], ["Ta", 0.02, -4.45, -4.49], ["Ta", -4.51, -11.31, -2.33], ["Ta", -2.29, -9.36, -2.41], ["Ta", -0.26, -6.72, -2.54], ["Ta", 2.24, -4.24, -2.23], ["Ta", -4.46, -13.56, 0.02], ["Ta", -2.51, -11.31, 0.02], ["Ta", -0.14, -8.9, -0.43], ["Ta", 2.6, -6.87, 0.38], ["Ta", -4.47, -15.84, 2.22], ["Ta", -2.17, -13.55, 2.19], ["Ta", 0.02, -11.57, 2.61], ["Ta", 2.62, -9.11, 2.35], ["Ta", 4.62, -6.79, 2.11], ["Ta", -2.25, -15.83, 4.49], ["Ta", 0.0, -13.6, 4.62], ["Ta", 1.98, -11.29, 4.52], ["Ta", 4.73, -9.12, 4.4], ["Ta", -6.77, -9.01, -2.22], ["Ta", -4.77, -6.72, -2.62], ["Ta", -2.2, -4.77, -2.45], ["Ta", 0.24, -2.16, -2.37], ["Ta", -6.79, -11.32, -0.03], ["Ta", -4.51, -9.31, -0.06], ["Ta", -2.01, -6.82, 0.43], ["Ta", -0.1, -4.23, -0.13], ["Ta", -4.54, -11.31, 2.28], ["Ta", -2.54, -9.09, 2.29], ["Ta", -0.03, -6.48, 2.54], ["Ta", 2.3, -4.5, 2.32], ["Ta", -4.23, -13.54, 4.18], ["Ta", -2.27, -11.31, 4.57], ["Ta", 4.45, -15.78, -6.54], ["Ta", -9.05, -9.02, 0.04], ["Ta", -7.07, -6.78, 0.02], ["Ta", -4.48, -4.24, -0.03], ["Ta", -2.32, -2.16, 0.37], ["Ta", 0.05, -0.2, 0.02], ["Ta", -6.76, -9.07, 2.02]]}, "run_times": ["relaxations with the learned potential PET-MAD, and not DFT, 4 runs (208 atoms): 41 to 88 s each on 4 vCPUs (AMD EPYC).", "PBEsol relaxation, in VASP, 4 runs (208 atoms): 468 to 4,241 s each on 32 vCPUs (AMD EPYC).", "r²SCAN single point with optical matrix elements, in VASP, 6 runs (208 atoms): 970 to 2,067 s each on 32 vCPUs (AMD EPYC, Intel Xeon).", "PBEsol single point with optical matrix elements, in VASP, 6 runs (208 atoms): 798 to 1,826 s each on 32 vCPUs (AMD EPYC).", "LDA single point with optical matrix elements, in VASP, 6 runs (208 atoms): 655 to 1,887 s each on 32 vCPUs (AMD EPYC)."]}